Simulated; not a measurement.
{"formula": "Bi2ZnTiO6", "space_group": "Cm", "property": "Bader charges", "method": {"name": "r²SCAN+rVV10, with Bader's analysis of the density", "program": "our DFT code", "known_error": "In our tests on over 100 crystals, our DFT code's and VASP's mean charges of an element differed by 0.01 e in the median, and by about 0.3 e at most, in perchlorates, where our DFT code's match a calculation with all the electrons."}, "notes": ["Sites are numbered by element in the order of the structure's list, and are given only where an element's atoms differ by 0.05 e or more.", "A Bader charge is not an oxidation state: in a salt it's usually smaller, and in an alloy it also counts how the atoms share the space.", "Our own script averages the atoms' charges, and gives any maximum of the density on a bond between two like atoms of a non-metal or metalloid to those atoms.", "The values leave out spin–orbit coupling.", "The remaining notes are on the crystal's structure and ground state.", "The gap in r²SCAN+rVV10 is typically 20 to 30% too narrow, by our tests.", "With spin–orbit coupling a gap in r²SCAN+rVV10 is usually too narrow, so it needn't be nearer the real one than the gap without."], "structure": {"cell": {"a": 5.399, "b": 5.348, "c": 9.383, "beta": 90.9}, "sites": [["Bi", "2a", 0, 0, 0], ["Bi", "2a", 0.0687, 0, 0.534], ["Zn", "2a", 0.4973, 0, 0.7973], ["Ti", "2a", 0.4981, 0, 0.3105], ["O", "2a", 0.4569, 0, 0.5896], ["O", "2a", 0.4983, 0, 0.1291], ["O", "4b", 0.229, 0.2408, 0.3674], ["O", "4b", 0.2452, 0.2496, 0.8741]], "relaxed_in": "r²SCAN+rVV10", "starting_structure": "a calculated one from the Materials Project"}, "values": {"mean_charges_e": {"Bi": 1.92, "Zn": 1.33, "Ti": 2.27, "O": -1.24}, "charges_of_unlike_sites_e": {"O1": -1.28, "O2": -1.12, "O3": -1.26, "O4": -1.26}, "mean_basin_volumes_Å3": {"Bi": 19.6, "Zn": 9.5, "Ti": 7.3, "O": 13.2}}, "ground_state": {"method": "r²SCAN+rVV10", "program": "our DFT code", "energy_above_hull_meV_per_atom": 41, "magnetic_order": "none"}, "notes_on_the_results": {"notes": ["The remaining notes are on the crystal's structure and ground state.", "Only estimates put some other structures of this formula higher, so one may still be lower. They rest partly on a stored DFT result in VASP's r²SCAN+rVV10, shifted by a fit to the scale of our DFT code's r²SCAN+rVV10, and partly on structures that a learned potential relaxed, and DFT didn't."]}, "run_times": {"this_property": ["Our DFT code, r²SCAN+rVV10 single point with Bader charges (10 atoms, 288 k-points): 35 s on 4 vCPUs (AMD EPYC)."]}}